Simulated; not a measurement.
{"material": "In₀.₂₅Al₀.₇₅N/Al₀.₂₅Ga₀.₇₅N on GaN(10−10)", "family": "junctions of wurtzite nitrides and oxides", "design": {"substrate": "GaN", "face": "10-10", "first": "In0.25Al0.75N", "second": "Al0.25Ga0.75N"}, "junction": "In₀.₂₅Al₀.₇₅N/Al₀.₂₅Ga₀.₇₅N on GaN(10−10)", "substrate": "GaN", "face": "10-10", "method": "VASP 6.6.1, with our DFT code for larger cells. Each layer is strained to the substrate's lattice and relaxed in r²SCAN+rVV10. Its band edges are HSE06's, plus the shift that spin–orbit coupling gives the valence edge in r²SCAN. A superlattice of the two, relaxed in r²SCAN, lines them up. An alloy's conduction edge is the centre of its lowest unfolded valley. For the first layer, our DFT code then relaxed the small cell and several random ones of 256 atoms in r²SCAN+rVV10, under the same strain, and calculated their levels in HSE06. The random cells' mean edges take the place of the small cell's. They are lined up with that cell by the mean potential at their atoms. The two programs' energies are matched at the small cell's highest filled and lowest empty levels, and our DFT code's unfolded weights are scaled to match VASP's in the small cell. The superlattice, the spin–orbit shift and the structures that are shown are the small cell's.", "check_against_measurements": {"summary": "Against ten measured wurtzite junctions, all with GaN or ZnO as one side, changes in the barrier for holes were worse than predicting none. That comes from ScAlN on GaN, which missed a second-hand value (Jin et al., 2020, as quoted by Lonergan et al., 2026) by 0.79 eV. Our DFT code gives the same barrier within 0.01, and the cause is unchecked. Scandium was left out of these rules after that was seen. The other nine missed by 0.07 on average, where their measured barriers average only 0.11 and none is over 0.25, so they miss the bar too. Of four barriers for electrons, two came out at about half the measured value, and one at over twice it. Larger barriers are unchecked, and the gaps weren't scored.", "properties": {"barrier for electrons": {"bar": "missed, with only four measured junctions against the six needed, which were 0.18 eV off on barriers that average 0.33", "least_change_taken_as_resolved": "0.35 eV"}, "barrier for holes": {"bar": "missed, with an error in a change of 0.25 eV, or 0.09 without one junction with scandium, where predicting no change has 0.17 and the bar is half of that", "least_change_taken_as_resolved": "0.35 eV"}}, "failed": {"barrier for holes, counting one junction with scandium, which was then left out of the family": "an error in a change of 0.25 eV, against a bar of 0.09 and 0.17 for predicting no change"}}, "limits": "The atoms are at rest and the interfaces abrupt. Each layer is taken as coherent and uniform, whether or not it could be grown so. This method's gaps are mostly too small, by up to about 0.3 eV in cubic III–V compounds, 0.5 in cubic II–VI ones and 0.9 in ZnO, so it can close a narrow gap that is really open. In the first layer, the small cell lines indium up in a chain, which tends to lift and split its top valence levels. That is why the edges are from larger cells. The splitting and the structures that are shown, the superlattice's too, have the chain, and aren't the random alloy's. The random cells' standard errors are only from the scatter between them, and their edges aren't known to have converged with their size. In the first layer, the highest level of some random cells is a tail state with little of Γ's weight, and their band itself lies lower. The alloy of the second layer has only its small cell. An alloy's small cell can split its top valence bands without any strain, which lifts its valence edge. The small cell also mixes the valleys, so the conduction edge can lie 0.3 eV or more above the cell's lowest level, and is then uncertain by about 0.1. The check against measurements was made without the larger cells, so it doesn't test that step.", "definition": "A barrier is the step in energy that a carrier meets in passing from the first layer into the second, as the mean of the superlattice's two interfaces. For electrons it is the second layer's conduction edge less the first's, and for holes the first layer's valence edge less the second's.", "barriers_eV": {"HSE06": {"electrons": 0.255, "holes": -0.16}, "HSE06 with spin–orbit coupling": {"electrons": 0.255, "holes": -0.161}}, "alignment_as_calculated": "of type II, with electrons in the first layer and holes in the second, whose edges lie 3.36 eV apart, though its smaller barrier is near enough to zero for the method's error to change the type", "first_layer": {"material": "In0.25Al0.75N", "cell": "one special quasirandom structure of 32 atoms, and 12 random cells of 256 for its edges", "unstrained_a_by_Vegards_law_A": 3.212, "mean_strain_in_plane_percent": -0.22, "strain_along_growth_axis_percent": 0.11, "mean_tensile_stress_in_plane_GPa": -1.5, "mean_bond_lengths_A": {"Al–N": 1.909, "In–N": 2.104}, "band_gap_eV": {"HSE06": 3.524, "HSE06 with spin–orbit coupling": 3.526}, "standard_errors_of_the_random_cells_mean_eV": {"valence_edge": 0.024, "conduction_edge": 0.007, "gap": 0.029}, "small_cells_HSE06_valleys_above_its_own_conduction_edge_eV": {"Γ": [0.0], "U": [1.83, 1.85, 1.82], "K": [2.3], "M": [2.63, 2.68, 2.6]}, "small_cells_r2SCAN_splitting_of_top_two_valence_bands_by_strain_and_its_low_symmetry_eV": 0.161, "small_cells_own_highest_level_above_the_valence_edge_eV": 0.029, "structure_before_relaxing": {"cell_A": [[10.362, 0.0, 0.0], [0.0, 6.364, 0.0], [0.0, -3.182, 5.571]], "symbols": ["In", "N", "Al", "N", "Al", "N", "In", "N", "Al", "N", "Al", "N", "Al", "N", "Al", "N", "Al", "N", "Al", "N", "Al", "N", "Al", "N", "In", "N", "Al", "N", "In", "N", "Al", "N"], "positions_A": [[1.295, 0.0, 1.857], [3.238, 0.0, 1.857], [3.886, 1.591, 0.928], [0.648, 1.591, 0.928], [1.295, -1.591, 4.642], [3.238, -1.591, 4.642], [3.886, 0.0, 3.714], [0.648, 0.0, 3.714], [1.295, 3.182, 1.857], [3.238, 3.182, 1.857], [3.886, 4.773, 0.928], [0.648, 4.773, 0.928], [1.295, 1.591, 4.642], [3.238, 1.591, 4.642], [3.886, 3.182, 3.714], [0.648, 3.182, 3.714], [6.476, 0.0, 1.857], [8.419, 0.0, 1.857], [9.067, 1.591, 0.928], [5.829, 1.591, 0.928], [6.476, -1.591, 4.642], [8.419, -1.591, 4.642], [9.067, 0.0, 3.714], [5.829, 0.0, 3.714], [6.476, 3.182, 1.857], [8.419, 3.182, 1.857], [9.067, 4.773, 0.928], [5.829, 4.773, 0.928], [6.476, 1.591, 4.642], [8.419, 1.591, 4.642], [9.067, 3.182, 3.714], [5.829, 3.182, 3.714]]}, "structure_after_relaxing": {"cell_A": [[10.362, 0.0, 0.0], [0.0, 6.364, 0.0], [0.0, -3.182, 5.57]], "symbols": ["In", "N", "Al", "N", "Al", "N", "In", "N", "Al", "N", "Al", "N", "Al", "N", "Al", "N", "Al", "N", "Al", "N", "Al", "N", "Al", "N", "In", "N", "Al", "N", "In", "N", "Al", "N"], "positions_A": [[1.255, 0.014, 1.86], [3.345, 0.016, 1.731], [3.875, 1.579, 0.898], [0.574, 1.717, 0.847], [1.238, -1.595, 4.665], [3.118, -1.695, 4.738], [3.915, -0.019, 3.738], [0.593, -0.018, 3.856], [1.275, 3.171, 1.835], [3.229, 3.169, 1.852], [3.824, 4.784, 0.921], [0.631, 4.644, 0.866], [1.231, 1.583, 4.659], [3.141, 1.693, 4.72], [3.747, 3.198, 3.743], [0.698, 3.186, 3.698], [6.502, -0.002, 1.817], [8.469, -0.012, 1.832], [9.065, 1.594, 0.904], [5.807, 1.482, 0.833], [6.501, -1.614, 4.639], [8.436, -1.631, 4.639], [9.054, -0.028, 3.72], [6.047, -0.114, 3.628], [6.462, 3.19, 1.885], [8.602, 3.18, 1.874], [9.128, 4.754, 0.923], [5.699, 4.904, 0.992], [6.528, 1.65, 4.654], [8.653, 1.604, 4.641], [9.16, 3.189, 3.708], [5.63, 3.338, 3.799]]}}, "second_layer": {"material": "Al0.25Ga0.75N", "cell": "one special quasirandom structure of 32 atoms", "unstrained_a_by_Vegards_law_A": 3.162, "mean_strain_in_plane_percent": 0.83, "strain_along_growth_axis_percent": -0.52, "mean_tensile_stress_in_plane_GPa": 3.3, "mean_bond_lengths_A": {"Al–N": 1.901, "Ga–N": 1.952}, "band_gap_eV": {"HSE06": 3.619, "HSE06 with spin–orbit coupling": 3.62}, "HSE06_valleys_above_conduction_edge_eV": {"Γ": [0.0], "U": [1.88, 1.83, 1.87], "K": [2.56], "M": [2.9, 2.68, 2.88]}, "r2SCAN_splitting_of_top_two_valence_bands_by_strain_and_the_cells_low_symmetry_eV": 0.078, "structure_before_relaxing": {"cell_A": [[10.362, 0.0, 0.0], [0.0, 6.364, 0.0], [0.0, -3.182, 5.45]], "symbols": ["Al", "N", "Ga", "N", "Ga", "N", "Al", "N", "Ga", "N", "Ga", "N", "Ga", "N", "Ga", "N", "Ga", "N", "Ga", "N", "Ga", "N", "Ga", "N", "Al", "N", "Ga", "N", "Al", "N", "Ga", "N"], "positions_A": [[1.295, 0.0, 1.817], [3.238, 0.0, 1.817], [3.886, 1.591, 0.908], [0.648, 1.591, 0.908], [1.295, -1.591, 4.541], [3.238, -1.591, 4.541], [3.886, 0.0, 3.633], [0.648, 0.0, 3.633], [1.295, 3.182, 1.817], [3.238, 3.182, 1.817], [3.886, 4.773, 0.908], [0.648, 4.773, 0.908], [1.295, 1.591, 4.541], [3.238, 1.591, 4.541], [3.886, 3.182, 3.633], [0.648, 3.182, 3.633], [6.476, 0.0, 1.817], [8.419, 0.0, 1.817], [9.067, 1.591, 0.908], [5.829, 1.591, 0.908], [6.476, -1.591, 4.541], [8.419, -1.591, 4.541], [9.067, 0.0, 3.633], [5.829, 0.0, 3.633], [6.476, 3.182, 1.817], [8.419, 3.182, 1.817], [9.067, 4.773, 0.908], [5.829, 4.773, 0.908], [6.476, 1.591, 4.541], [8.419, 1.591, 4.541], [9.067, 3.182, 3.633], [5.829, 3.182, 3.633]]}, "structure_after_relaxing": {"cell_A": [[10.362, 0.0, 0.0], [0.0, 6.364, 0.0], [0.0, -3.182, 5.448]], "symbols": ["Al", "N", "Ga", "N", "Ga", "N", "Al", "N", "Ga", "N", "Ga", "N", "Ga", "N", "Ga", "N", "Ga", "N", "Ga", "N", "Ga", "N", "Ga", "N", "Al", "N", "Ga", "N", "Al", "N", "Ga", "N"], "positions_A": [[1.299, -0.002, 1.817], [3.214, -0.004, 1.849], [3.884, 1.586, 0.914], [0.673, 1.555, 0.934], [1.302, -1.59, 4.536], [3.271, -1.56, 4.512], [3.881, 0.002, 3.628], [0.667, 0.002, 3.599], [1.292, 3.184, 1.814], [3.243, 3.184, 1.812], [3.894, 4.776, 0.911], [0.664, 4.809, 0.931], [1.304, 1.589, 4.538], [3.265, 1.558, 4.515], [3.906, 3.179, 3.634], [0.641, 3.179, 3.64], [6.465, 0.0, 1.82], [8.416, 0.0, 1.811], [9.066, 1.593, 0.913], [5.843, 1.625, 0.935], [6.463, -1.582, 4.536], [8.422, -1.586, 4.534], [9.067, 0.007, 3.634], [5.787, 0.037, 3.655], [6.47, 3.184, 1.815], [8.374, 3.182, 1.806], [9.056, 4.771, 0.906], [5.864, 4.74, 0.897], [6.456, 1.585, 4.538], [8.363, 1.585, 4.534], [9.044, 3.175, 3.633], [5.874, 3.148, 3.619]]}}, "superlattice_before_relaxing": {"cell_A": [[10.362, 0.0, 0.0], [0.0, 6.364, 0.0], [0.0, 0.0, 22.036]], "symbols": ["In", "N", "Al", "N", "Al", "N", "In", "N", "Al", "N", "Al", "N", "Al", "N", "Al", "N", "Al", "N", "Al", "N", "Al", "N", "Al", "N", "In", "N", "Al", "N", "In", "N", "Al", "N", "In", "N", "Al", "N", "Al", "N", "In", "N", "Al", "N", "Al", "N", "Al", "N", "Al", "N", "Al", "N", "Al", "N", "Al", "N", "Al", "N", "In", "N", "Al", "N", "In", "N", "Al", "N", "Al", "N", "Ga", "N", "Ga", "N", "Al", "N", "Ga", "N", "Ga", "N", "Ga", "N", "Ga", "N", "Ga", "N", "Ga", "N", "Ga", "N", "Ga", "N", "Al", "N", "Ga", "N", "Al", "N", "Ga", "N", "Al", "N", "Ga", "N", "Ga", "N", "Al", "N", "Ga", "N", "Ga", "N", "Ga", "N", "Ga", "N", "Ga", "N", "Ga", "N", "Ga", "N", "Ga", "N", "Al", "N", "Ga", "N", "Al", "N", "Ga", "N"], "positions_A": [[1.255, 0.014, 1.86], [3.345, 0.016, 1.731], [3.875, 1.579, 0.898], [0.574, 1.717, 0.847], [1.238, 4.769, 4.665], [3.118, 4.669, 4.738], [3.915, 6.345, 3.738], [0.593, 6.346, 3.856], [1.275, 3.171, 1.835], [3.229, 3.169, 1.852], [3.824, 4.784, 0.921], [0.631, 4.644, 0.866], [1.231, 1.583, 4.659], [3.141, 1.693, 4.72], [3.747, 3.198, 3.743], [0.698, 3.186, 3.698], [6.502, 6.362, 1.817], [8.469, 6.352, 1.832], [9.065, 1.594, 0.904], [5.807, 1.482, 0.833], [6.501, 4.75, 4.639], [8.436, 4.733, 4.639], [9.054, 6.336, 3.72], [6.047, 6.25, 3.628], [6.462, 3.19, 1.885], [8.602, 3.18, 1.874], [9.128, 4.754, 0.923], [5.699, 4.904, 0.992], [6.528, 1.65, 4.654], [8.653, 1.604, 4.641], [9.16, 3.189, 3.708], [5.63, 3.338, 3.799], [1.255, 3.196, 7.43], [3.345, 3.198, 7.3], [3.875, 4.761, 6.468], [0.574, 4.899, 6.417], [1.238, 1.587, 10.234], [3.118, 1.487, 10.308], [3.915, 3.163, 9.307], [0.593, 3.164, 9.426], [1.275, 6.353, 7.404], [3.229, 6.351, 7.422], [3.824, 1.602, 6.491], [0.631, 1.462, 6.436], [1.231, 4.765, 10.228], [3.141, 4.875, 10.29], [3.747, 0.016, 9.313], [0.698, 0.004, 9.267], [6.502, 3.18, 7.386], [8.469, 3.17, 7.402], [9.065, 4.776, 6.474], [5.807, 4.664, 6.403], [6.501, 1.568, 10.209], [8.436, 1.551, 10.208], [9.054, 3.154, 9.289], [6.047, 3.068, 9.198], [6.462, 0.008, 7.455], [8.602, 6.362, 7.444], [9.128, 1.572, 6.493], [5.699, 1.722, 6.561], [6.528, 4.832, 10.224], [8.653, 4.786, 10.211], [9.16, 0.007, 9.278], [5.63, 0.156, 9.368], [1.299, 6.362, 12.957], [3.214, 6.36, 12.988], [3.884, 1.586, 12.053], [0.673, 1.555, 12.073], [1.302, 4.774, 15.676], [3.271, 4.804, 15.652], [3.881, 0.002, 14.767], [0.667, 0.002, 14.739], [1.292, 3.184, 12.953], [3.243, 3.184, 12.952], [3.894, 4.776, 12.051], [0.664, 4.809, 12.071], [1.304, 1.589, 15.678], [3.265, 1.558, 15.655], [3.906, 3.179, 14.773], [0.641, 3.179, 14.779], [6.465, 0.0, 12.959], [8.416, 0.0, 12.951], [9.066, 1.593, 12.053], [5.843, 1.625, 12.075], [6.463, 4.782, 15.675], [8.422, 4.778, 15.673], [9.067, 0.007, 14.774], [5.787, 0.037, 14.794], [6.47, 3.184, 12.954], [8.374, 3.182, 12.946], [9.056, 4.771, 12.045], [5.864, 4.74, 12.036], [6.456, 1.585, 15.677], [8.363, 1.585, 15.674], [9.044, 3.175, 14.772], [5.874, 3.148, 14.758], [1.299, 3.18, 18.405], [3.214, 3.178, 18.437], [3.884, 4.768, 17.502], [0.673, 4.737, 17.521], [1.302, 1.592, 21.124], [3.271, 1.622, 21.1], [3.881, 3.184, 20.215], [0.667, 3.184, 20.187], [1.292, 0.002, 18.401], [3.243, 0.002, 18.4], [3.894, 1.594, 17.499], [0.664, 1.627, 17.519], [1.304, 4.771, 21.126], [3.265, 4.74, 21.103], [3.906, 6.361, 20.222], [0.641, 6.361, 20.228], [6.465, 3.182, 18.408], [8.416, 3.182, 18.399], [9.066, 4.775, 17.501], [5.843, 4.807, 17.523], [6.463, 1.6, 21.123], [8.422, 1.596, 21.121], [9.067, 3.189, 20.222], [5.787, 3.219, 20.242], [6.47, 0.002, 18.403], [8.374, 6.364, 18.394], [9.056, 1.589, 17.493], [5.864, 1.558, 17.484], [6.456, 4.767, 21.125], [8.363, 4.767, 21.122], [9.044, 6.357, 20.22], [5.874, 6.33, 20.206]]}, "superlattice_after_relaxing": {"cell_A": [[10.362, 0.0, 0.0], [0.0, 6.364, 0.0], [0.0, 0.0, 22.036]], "symbols": ["In", "N", "Al", "N", "Al", "N", "In", "N", "Al", "N", "Al", "N", "Al", "N", "Al", "N", "Al", "N", "Al", "N", "Al", "N", "Al", "N", "In", "N", "Al", "N", "In", "N", "Al", "N", "In", "N", "Al", "N", "Al", "N", "In", "N", "Al", "N", "Al", "N", "Al", "N", "Al", "N", "Al", "N", "Al", "N", "Al", "N", "Al", "N", "In", "N", "Al", "N", "In", "N", "Al", "N", "Al", "N", "Ga", "N", "Ga", "N", "Al", "N", "Ga", "N", "Ga", "N", "Ga", "N", "Ga", "N", "Ga", "N", "Ga", "N", "Ga", "N", "Ga", "N", "Al", "N", "Ga", "N", "Al", "N", "Ga", "N", "Al", "N", "Ga", "N", "Ga", "N", "Al", "N", "Ga", "N", "Ga", "N", "Ga", "N", "Ga", "N", "Ga", "N", "Ga", "N", "Ga", "N", "Ga", "N", "Al", "N", "Ga", "N", "Al", "N", "Ga", "N"], "positions_A": [[1.256, -0.009, 1.843], [3.352, -0.005, 1.655], [3.89, 1.606, 0.9], [0.595, 1.737, 0.891], [1.253, 4.767, 4.67], [3.133, 4.672, 4.723], [3.91, 6.34, 3.688], [0.616, 6.344, 3.855], [1.288, 3.184, 1.861], [3.248, 3.186, 1.855], [3.899, 4.759, 0.881], [0.584, 4.619, 0.879], [1.247, 1.584, 4.657], [3.16, 1.687, 4.698], [3.769, 3.2, 3.738], [0.707, 3.188, 3.713], [6.523, 6.334, 1.779], [8.486, 6.357, 1.861], [9.081, 1.608, 0.968], [5.782, 1.461, 0.9], [6.511, 4.743, 4.629], [8.446, 4.737, 4.64], [9.072, 6.334, 3.727], [6.04, 6.217, 3.589], [6.47, 3.212, 1.839], [8.6, 3.18, 1.92], [9.071, 4.748, 0.949], [5.792, 4.905, 0.798], [6.527, 1.625, 4.62], [8.656, 1.598, 4.637], [9.165, 3.19, 3.727], [5.651, 3.334, 3.77], [1.256, 3.193, 7.454], [3.347, 3.195, 7.285], [3.884, 4.759, 6.453], [0.587, 4.892, 6.421], [1.236, 1.555, 10.235], [3.108, 1.472, 10.257], [3.914, 3.166, 9.299], [0.595, 3.166, 9.476], [1.287, 6.353, 7.391], [3.245, 6.35, 7.404], [3.838, 1.601, 6.473], [0.64, 1.467, 6.434], [1.232, 4.801, 10.231], [3.139, 4.894, 10.25], [3.765, 0.016, 9.285], [0.693, 0.005, 9.237], [6.508, 3.178, 7.372], [8.48, 3.169, 7.378], [9.073, 4.777, 6.461], [5.814, 4.665, 6.395], [6.506, 1.595, 10.212], [8.428, 1.551, 10.111], [9.054, 3.158, 9.252], [6.04, 3.077, 9.184], [6.462, 0.001, 7.477], [8.599, 6.362, 7.406], [9.132, 1.571, 6.476], [5.715, 1.71, 6.546], [6.521, 4.806, 10.284], [8.638, 4.794, 10.118], [9.157, 0.009, 9.222], [5.644, 0.144, 9.419], [1.289, 6.377, 12.963], [3.194, 6.389, 13.043], [3.868, 1.565, 12.044], [0.648, 1.534, 12.031], [1.292, 4.775, 15.667], [3.264, 4.804, 15.662], [3.872, 0.012, 14.799], [0.649, 0.005, 14.737], [1.277, 3.17, 12.922], [3.226, 3.17, 12.945], [3.816, 4.811, 12.087], [0.699, 4.829, 12.049], [1.291, 1.59, 15.675], [3.251, 1.565, 15.678], [3.89, 3.176, 14.776], [0.632, 3.179, 14.758], [6.439, 0.04, 12.999], [8.397, -0.001, 12.921], [9.048, 1.585, 11.992], [5.86, 1.656, 12.012], [6.453, 4.78, 15.679], [8.414, 4.777, 15.673], [9.054, 0.009, 14.763], [5.779, 0.058, 14.83], [6.45, 3.173, 12.997], [8.365, 3.188, 12.902], [9.109, 4.78, 12.024], [5.766, 4.746, 12.247], [6.453, 1.59, 15.709], [8.36, 1.588, 15.678], [9.034, 3.176, 14.754], [5.864, 3.131, 14.79], [1.296, 3.18, 18.39], [3.212, 3.181, 18.446], [3.879, 4.771, 17.515], [0.669, 4.741, 17.515], [1.303, 1.625, 21.125], [3.282, 1.642, 21.144], [3.88, 3.184, 20.222], [0.657, 3.18, 20.149], [1.285, 0.001, 18.417], [3.237, 0.002, 18.426], [3.888, 1.594, 17.518], [0.66, 1.623, 17.517], [1.301, 4.735, 21.12], [3.268, 4.72, 21.138], [3.899, 6.361, 20.255], [0.648, 6.362, 20.26], [6.462, 3.183, 18.419], [8.413, 3.182, 18.43], [9.063, 4.774, 17.514], [5.842, 4.806, 17.526], [6.461, 1.575, 21.118], [8.426, 1.599, 21.223], [9.062, 3.184, 20.266], [5.793, 3.214, 20.255], [6.472, 0.003, 18.396], [8.381, 6.364, 18.429], [9.055, 1.59, 17.51], [5.861, 1.561, 17.501], [6.458, 4.789, 21.097], [8.37, 4.761, 21.214], [9.043, 6.359, 20.277], [5.872, 6.333, 20.171]]}, "run_times": ["r²SCAN+rVV10 relaxation of the 32-atom cell in our DFT code (32 atoms): 21 s on 16 vCPUs (Intel Xeon).", "HSE06 levels of the 32-atom cell in our DFT code (32 atoms): 22 s on 16 vCPUs (AMD EPYC).", "r²SCAN+rVV10 relaxation of a random cell of 256 atoms in our DFT code, 12 runs (256 atoms): 92 to 314 s each on 32 vCPUs (AMD EPYC, Intel Xeon).", "HSE06 levels of a random cell of 256 atoms in our DFT code, 6 runs (256 atoms): 90 to 225 s each on 32 vCPUs (AMD EPYC, Intel Xeon).", "HSE06 levels of a random cell of 256 atoms in our DFT code, 6 runs (256 atoms): 13 to 20 s each on one H100."]}